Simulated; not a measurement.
{"formula": "Pt2Te2Se", "space_group": "R-3m", "property": "plasma frequency and Fermi velocity", "method": {"name": "r²SCAN+rVV10", "program": "The DFT code and BoltzTraP2 26.3.1", "known_error": "In our tests on 28 metals, its plasma frequencies missed the measured ones by 13% in the median and were mostly too high, most of all in the magnets Fe and FeSn, at 1.7 and 2.6 times the measured."}, "notes": ["BoltzTraP2 interpolated the bands from 786 irreducible k-points. The sums over the Fermi surface are at 300 K, without spin–orbit coupling. The plasma frequency is Drude's, unscreened. All electrons are taken to have one mean free path λ, which isn't calculated. Correlations that make electrons heavier are left out."], "structure": {"cell": {"a": 3.923, "c": 51.3}, "sites": [["Pt", "6c", 0, 0, 0.0533], ["Pt", "6c", 0, 0, 0.1521], ["Te", "6c", 0, 0, 0.3602], ["Te", "6c", 0, 0, 0.4607], ["Se", "6c", 0, 0, 0.2551]], "relaxed_in": "r²SCAN+rVV10", "starting_structure": "a calculated one, made by putting other elements into a structure from the Materials Project or the Crystallography Open Database and relaxing it with the learned potential PET-OMat"}, "values": {"plasma_frequency_eV": 3.43, "rms_fermi_velocity_1e5_m_per_s": 6.21, "resistivity_times_mean_free_path_1e-16_ohm_m2": 27.1, "lowest_plasma_frequency_eV": 2.3, "highest_plasma_frequency_eV": 3.87, "resistivity_times_mean_free_path_along_best_axis_1e-16_ohm_m2": 21.5, "resistivity_times_mean_free_path_along_worst_axis_1e-16_ohm_m2": 55.5}, "ground_state": {"method": "r²SCAN+rVV10", "program": "dft", "energy_above_hull_meV_per_atom": 23, "magnetic_order": "none"}, "notes_on_the_results": {"notes": ["The plasma frequency is 3.87 eV in the ab plane and 2.30 along c, with a root mean square of 3.43. On their own k-mesh, these sums have 0.27 states per eV and atom at the Fermi level.", "The resistivity times λ is 21.5 × 10⁻¹⁶ Ω m² in the ab plane and 55.5 along c, with a harmonic mean of 27.1."]}, "run_times": {"this_property": ["r²SCAN+rVV10 single point with band energies, 7 runs (10 atoms, 200 k-points): from 7 s (bands at 40 k-points) to 25 s (bands at 320 k-points) on 16 vCPUs (AMD EPYC), summing to 2.0 min.", "BoltzTraP2, band interpolation and Boltzmann transport, 4 runs (10 atoms, 7 bands): from 3 s (40 irreducible k-points) to 6 s (786 irreducible k-points) on 4 vCPUs (AMD EPYC), summing to 20 s.", "Together these used 33 vCPU-minutes."]}}